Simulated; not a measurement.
{"material": "amorphous Ta₀.₇Ca₀.₃O₂.₀₅ on 4H-SiC", "family": "amorphous insulators on GaN and silicon carbide", "design": {"channel": "4H-SiC", "host": "Ta", "guest": "Ca", "share": 0.3, "nitrogen": 0}, "what": "one cell of amorphous Ta₀.₇Ca₀.₃O₂.₀₅", "formula": "Ca10Ta24O70", "method": "Quenched from the melt with the learned potential PET-MAD, which also gave the vibrations, and relaxed with its cell in r²SCAN (our DFT code). The gap with vibrations is from one snapshot, so its difference from the gap at rest is noisy. A gap is at Γ. It passes over one filled level for every 20 anions, and up to as many empty ones that are spread over fewer than ten atoms. The optical permittivity is from r²SCAN in VASP.", "check_against_measurements": {"summary": "Barriers for holes were compared with 18 photoemission values from three groups, mostly of simple oxides on GaN. A change of insulator within one group's values was 0.63 eV off, against 1.03 eV for predicting no change, but among the metal oxides alone it was hardly better than predicting no change. Barriers for electrons failed the same check (1.6 eV off, no better than no change), and oxynitrides, the interface's own dipole and the other properties are unchecked.", "properties": {"barrier for holes": {"bar": "missed, with an error in a change of 0.63 eV, where 0.5 was allowed and predicting no change gives 1.03", "least_change_taken_as_resolved": "0.65 eV"}}, "failed": {"barrier for electrons": "an error in a change of 1.63 eV, against a bar of 0.50 and 1.60 for predicting no change"}}, "known_limit": "Against 12 measured cases on GaN and SiC, ten of this method's conduction edges were within about 0.8 eV, as often high as low. MgO's was about 3 eV too low, and that of an oxide of Al and Ti 1.5 eV too high. So a change in the barrier for electrons between insulators was no better than predicting none.", "caveats": ["By our own rule, a cell is partly crystallised if its cations' strongest Bragg peak is over half a perfect crystal's. Glassy ones have 0.15 to 0.4 of it, and some lie between.", "The hybrid's gaps of these glasses can miss those of real films by about 2 eV either way. Silica's is 9.9 eV against a measured 8.9 (Afanas'ev and Stesmans, 2000), and MgO's barriers on GaN are 2.3 eV for holes and 0.1 for electrons, against a measured 1.2 and 2.8 (Supardan and colleagues, 2019)."], "quench_ps": 14.1, "partly_crystallised": false, "density_g_cm3": 6.563, "optical_permittivity_zz": 3.824, "gap_ev": {"r2scan": 3.982, "hse06": 5.04, "dielectric_dependent_pbe0": 5.915, "dielectric_dependent_pbe0_with_vibrations": 5.963}, "cations": {"Ca": {"anions_around": 6.4, "median_bond_angstrom": 2.431}, "Ta": {"anions_around": 5.625, "median_bond_angstrom": 1.971}}, "largest_force_left_ev_angstrom": 0.031, "structure_from_learned_potential": {"lattice_angstrom": [[11.44, 0.0, 0.0], [0.0, 11.44, 0.0], [0.0, 0.0, 11.44]], "sites_fractional": [["Ca", 0.3885, 0.6072, 0.6461], ["Ca", 0.9359, 0.3252, 0.8162], ["O", 0.5803, 0.6771, 0.7178], ["O", 0.4154, 0.6374, 0.8706], ["O", 0.8447, 0.3606, 0.2485], ["O", 0.0715, 0.0872, 0.533], ["O", 0.8268, 0.1446, 0.7424], ["Ta", 0.2827, 0.6626, 0.1465], ["O", 0.57, 0.4499, 0.824], ["O", 0.4308, 0.8969, 0.3391], ["Ca", 0.1827, 0.571, 0.8853], ["O", 0.1269, 0.7696, 0.4336], ["O", 0.4412, 0.7575, 0.0991], ["Ta", 0.6576, 0.5524, 0.4675], ["Ca", 0.4481, 0.3911, 0.9975], ["Ta", 0.7967, 0.0805, 0.8961], ["O", 0.0889, 0.3772, 0.4196], ["O", 0.9023, 0.8, 0.3892], ["O", 0.9688, 0.7961, 0.6118], ["O", 0.2118, 0.6892, 0.6862], ["O", 0.9495, 0.7236, 0.939], ["Ca", 0.8027, 0.8072, 0.1071], ["Ta", 0.1614, 0.0458, 0.6765], ["O", 0.0547, 0.5224, 0.0546], ["Ta", 0.5525, 0.6403, 0.198], ["O", 0.6145, 0.2301, 0.6745], ["O", 0.4231, 0.8797, 0.7881], ["Ta", 0.945, 0.437, 0.4879], ["O", 0.2981, 0.5279, 0.0576], ["O", 0.3, 0.3832, 0.3107], ["O", 0.628, 0.7724, 0.2475], ["O", 0.5776, 0.5699, 0.0483], ["O", 0.7505, 0.83, 0.6821], ["O", 0.1339, 0.0525, 0.0166], ["Ta", 0.258, 0.304, 0.7583], ["O", 0.1459, 0.2956, 0.8875], ["Ta", 0.092, 0.2008, 0.0252], ["Ta", 0.9265, 0.1529, 0.5976], ["O", 0.7591, 0.6057, 0.8752], ["O", 0.6774, 0.1457, 0.9867], ["O", 0.294, 0.0605, 0.2158], ["O", 0.7496, 0.6732, 0.5204], ["Ta", 0.7533, 0.4377, 0.1449], ["Ta", 0.8956, 0.1766, 0.2744], ["O", 0.854, 0.0083, 0.5522], ["O", 0.1183, 0.9069, 0.7492], ["O", 0.6197, 0.3434, 0.1205], ["Ta", 0.8239, 0.8505, 0.525], ["O", 0.4028, 0.6138, 0.2563], ["O", 0.0119, 0.2446, 0.1673], ["O", 0.4215, 0.2805, 0.8224], ["O", 0.2267, 0.268, 0.1185], ["O", 0.8529, 0.9474, 0.9651], ["Ta", 0.597, 0.8553, 0.7433], ["O", 0.1644, 0.3087, 0.6245], ["Ta", 0.0212, 0.7047, 0.3156], ["Ta", 0.3293, 0.2283, 0.2528], ["O", 0.2625, 0.1874, 0.3976], ["O", 0.7762, 0.4412, 0.4691], ["O", 0.9238, 0.3236, 0.6182], ["Ta", 0.9201, 0.5681, 0.9805], ["O", 0.5247, 0.6713, 0.4454], ["O", 0.3787, 0.9505, 0.0031], ["Ta", 0.5986, 0.6079, 0.8686], ["O", 0.6456, 0.9957, 0.8139], ["O", 0.5437, 0.005, 0.162], ["O", 0.9788, 0.552, 0.5846], ["O", 0.9898, 0.7801, 0.1752], ["O", 0.2507, 0.8343, 0.1941], ["Ca", 0.4624, 0.089, 0.8735], ["Ta", 0.1351, 0.7985, 0.6012], ["Ta", 0.3994, 0.7934, 0.9274], ["O", 0.9809, 0.0433, 0.2834], ["O", 0.2939, 0.4604, 0.7698], ["O", 0.5249, 0.8739, 0.5866], ["O", 0.5618, 0.4748, 0.5792], ["O", 0.2856, 0.5106, 0.5105], ["O", 0.6949, 0.9023, 0.4275], ["O", 0.6425, 0.528, 0.2915], ["O", 0.4546, 0.1966, 0.0478], ["O", 0.286, 0.1219, 0.7499], ["O", 0.8056, 0.6011, 0.1197], ["Ta", 0.5482, 0.8332, 0.4291], ["Ca", 0.0687, 0.8666, 0.0012], ["Ca", 0.1597, 0.0015, 0.3681], ["Ta", 0.2508, 0.362, 0.4799], ["O", 0.9582, 0.557, 0.3454], ["O", 0.1614, 0.6213, 0.2474], ["O", 0.3797, 0.3096, 0.5985], ["O", 0.2411, 0.7452, 0.9812], ["O", 0.2288, 0.9334, 0.5587], ["O", 0.584, 0.7857, 0.9127], ["Ta", 0.5181, 0.3456, 0.691], ["Ca", 0.1101, 0.4277, 0.2195], ["O", 0.893, 0.2146, 0.4353], ["O", 0.9784, 0.5149, 0.8323], ["Ca", 0.8824, 0.6581, 0.7263], ["O", 0.8318, 0.4089, 0.0034], ["Ta", 0.3849, 0.9339, 0.1716], ["Ta", 0.589, 0.1642, 0.1396], ["O", 0.9313, 0.1775, 0.9538], ["O", 0.4914, 0.2163, 0.2746], ["O", 0.7473, 0.1379, 0.2162], ["O", 0.0389, 0.1416, 0.7336]]}, "structure_after_r2scan": {"lattice_angstrom": [[11.532, -0.143, -0.116], [-0.143, 11.897, 0.211], [-0.116, 0.211, 10.82]], "sites_fractional": [["Ca", 0.394, 0.6051, 0.6427], ["Ca", 0.8161, 0.327, 0.8092], ["O", 0.5863, 0.6864, 0.7107], ["O", 0.4195, 0.6347, 0.8718], ["O", 0.8265, 0.3543, 0.2658], ["O", 0.089, 0.1084, 0.5432], ["O", 0.8195, 0.1279, 0.7328], ["Ta", 0.2825, 0.6562, 0.1455], ["O", 0.5714, 0.4677, 0.8275], ["O", 0.4559, 0.903, 0.3195], ["Ca", 0.1774, 0.5653, 0.8719], ["O", 0.1332, 0.7494, 0.4377], ["O", 0.443, 0.7552, 0.0977], ["Ta", 0.6747, 0.5631, 0.4754], ["Ca", 0.44, 0.4113, 0.9965], ["Ta", 0.77, 0.0769, 0.9006], ["O", 0.0984, 0.3869, 0.4155], ["O", 0.9158, 0.8049, 0.3832], ["O", 0.978, 0.7885, 0.6192], ["O", 0.2298, 0.6899, 0.6925], ["O", 0.9962, 0.678, 0.8997], ["Ca", 0.8316, 0.8944, 0.202], ["Ta", 0.1683, 0.0378, 0.6864], ["O", 0.0474, 0.4744, 0.0184], ["Ta", 0.5533, 0.6545, 0.2097], ["O", 0.6546, 0.2844, 0.6837], ["O", 0.4239, 0.8651, 0.7645], ["Ta", 0.9693, 0.4449, 0.5053], ["O", 0.2851, 0.5224, 0.0612], ["O", 0.3184, 0.3736, 0.2927], ["O", 0.643, 0.7858, 0.2335], ["O", 0.5845, 0.5743, 0.0632], ["O", 0.7577, 0.8458, 0.6855], ["O", 0.0918, 0.0446, 0.0266], ["Ta", 0.2724, 0.2931, 0.7654], ["O", 0.1594, 0.2706, 0.8874], ["Ta", 0.0625, 0.1901, 0.0131], ["Ta", 0.9408, 0.1547, 0.6145], ["O", 0.7598, 0.634, 0.8871], ["O", 0.6554, 0.1618, 0.973], ["O", 0.2863, 0.0517, 0.216], ["O", 0.7575, 0.6914, 0.5228], ["Ta", 0.7429, 0.4407, 0.1558], ["Ta", 0.8769, 0.182, 0.275], ["O", 0.8966, 0.001, 0.5539], ["O", 0.1373, 0.894, 0.7635], ["O", 0.6039, 0.345, 0.1334], ["Ta", 0.8428, 0.8594, 0.529], ["O", 0.4032, 0.6086, 0.2595], ["O", 0.9889, 0.2463, 0.1625], ["O", 0.4421, 0.2749, 0.8257], ["O", 0.196, 0.2473, 0.1266], ["O", 0.8227, 0.9589, 0.9935], ["Ta", 0.5994, 0.8572, 0.7365], ["O", 0.1819, 0.3058, 0.6233], ["Ta", 0.0239, 0.7001, 0.3123], ["Ta", 0.326, 0.2218, 0.2371], ["O", 0.2552, 0.1907, 0.3935], ["O", 0.7955, 0.4672, 0.5139], ["O", 0.9433, 0.3162, 0.6297], ["Ta", 0.9151, 0.5496, 0.9695], ["O", 0.5478, 0.6827, 0.4154], ["O", 0.3516, 0.9351, 0.9837], ["Ta", 0.6024, 0.6216, 0.8755], ["O", 0.6317, 0.998, 0.8111], ["O", 0.516, 0.0272, 0.1155], ["O", 0.025, 0.545, 0.6075], ["O", 0.9925, 0.7805, 0.1642], ["O", 0.2543, 0.8219, 0.1952], ["Ca", 0.4645, 0.087, 0.8951], ["Ta", 0.1425, 0.7938, 0.6075], ["Ta", 0.395, 0.7869, 0.9157], ["O", 0.9471, 0.0433, 0.2753], ["O", 0.3102, 0.4455, 0.7851], ["O", 0.5444, 0.8773, 0.5666], ["O", 0.5596, 0.493, 0.5768], ["O", 0.2994, 0.5027, 0.5024], ["O", 0.7246, 0.917, 0.4086], ["O", 0.6562, 0.5376, 0.2972], ["O", 0.4208, 0.2261, 0.0734], ["O", 0.2948, 0.1178, 0.7539], ["O", 0.835, 0.5777, 0.1268], ["Ta", 0.5786, 0.8414, 0.4044], ["Ca", 0.07, 0.8476, 0.9771], ["Ca", 0.1388, 0.03, 0.3646], ["Ta", 0.2653, 0.3593, 0.4705], ["O", 0.953, 0.5631, 0.3637], ["O", 0.1493, 0.6135, 0.234], ["O", 0.3992, 0.3107, 0.5881], ["O", 0.2414, 0.7306, 0.9755], ["O", 0.2119, 0.9342, 0.5492], ["O", 0.5775, 0.7885, 0.911], ["Ta", 0.5272, 0.3603, 0.6951], ["Ca", 0.1231, 0.4166, 0.1978], ["O", 0.8902, 0.2032, 0.4438], ["O", 0.9024, 0.4877, 0.8112], ["Ca", 0.8764, 0.6476, 0.7127], ["O", 0.7981, 0.4035, 0.0035], ["Ta", 0.3704, 0.9342, 0.1629], ["Ta", 0.5731, 0.1782, 0.1517], ["O", 0.9025, 0.1827, 0.9456], ["O", 0.4881, 0.1862, 0.2965], ["O", 0.7265, 0.137, 0.2209], ["O", 0.0429, 0.1062, 0.7603]]}, "run_times": ["r²SCAN and HSE06 on the channel's crystal in our DFT code (8 atoms): 8 s on 16 vCPUs (Intel Xeon).", "melt, quench and vibrations of the glass with PET-MAD, 6 runs (104 atoms): 1,608 to 1,800 s each on 4 vCPUs (AMD EPYC).", "r²SCAN relaxation of the glass in our DFT code, 6 runs (104 atoms): 127 to 1,175 s each on 16 vCPUs (AMD EPYC, Intel Xeon).", "levels of the glass in our DFT code, once with HSE06 and twice with dielectric-dependent PBE0, 6 runs (104 atoms): 307 to 960 s each on 16 vCPUs (AMD EPYC, Intel Xeon).", "melt and quench of the insulator on the channel with PET-MAD, 10 runs (275 atoms): 1,009 to 2,356 s each on 16 vCPUs (AMD EPYC).", "r²SCAN relaxation of the stack in our DFT code, 10 runs (371 atoms): 223 to 1,055 s each on 16 vCPUs (AMD EPYC, Intel Xeon)."]}